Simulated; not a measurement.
{"property": "XPS core-level shifts at a defect", "host": "cuprite Cu₂O", "formula": "Cu2O", "space_group": "Pn-3m", "defect": "N on a site of O next to Zn on a site of Cu", "symbol": "N_O–Zn_Cu(0)", "charge": 0, "series": ["Core-level shifts of N in cuprite Cu₂O", "Core-level shifts of Zn in cuprite Cu₂O", "Core-level shifts of the host's atoms around a guest on a site of O next to Zn on a site of Cu in cuprite Cu₂O"], "method": "Every value is calculated by DFT, and not measured, in the plane-wave PAW program VASP 6.6.1. The cell has 120 sites, on a lattice from r²SCAN in our DFT code, with one mean-value k-point, a cutoff of 410 eV, a finer grid for the density than usual and the PAW files Cu, N, O and Zn. The start is the lowest state of this charge in an earlier search of many sites, shapes and spins, in r²SCAN and HSE06. Its relaxation is in the meta-GGA r²SCAN, as a closed shell. That state's bonds, charges and core levels are used to choose at most three atoms, within 5.5 Å of the defect. On that structure, r²SCAN, the screened hybrid HSE06 and the GGA PBEsol give each one's binding energy as the difference of two total energies (ΔSCF), without and with a whole core hole. Its electron leaves the cell, the valence electrons relax, and the atoms and the other core electrons are held. The hole has no spin, and there is no spin–orbit coupling. Such an energy holds a constant of the PAW file, so only its shift is given, from a reference in the same supercell. Our own code aligns each cell with the perfect one by its far atoms' core levels, and takes out the potential of a charged defect's images, as Kumagai and Oba's point charges (Phys. Rev. B 89, 195205) in the crystal's calculated static permittivity. Bader charges are from critic2, with the smooth valence density summed in the whole density's basins, so they can differ from all-electron ones. The warm-ups start from neutral atoms' density, which in a charged cell draws a harmless warning from VASP's mixer (BRMIX).", "definitions": "A positive shift is to a higher binding energy. It's that between two peaks of one sample, with one Fermi level, in the limit of few defects. A defect that moves the Fermi level also moves all the peaks together, which isn't counted. A charged defect's own potential is counted, with no screening by free carriers or by a nearby defect of the other sign. The initial-state part is from the Kohn–Sham core level in the ground state, and the screening part is the rest, which is negative where the electrons screen the hole better than at the reference. The final state is the one that an SCF with a closed shell reached, and there are no satellites, widths or intensities. Few atoms lie beside a dilute defect, so a shift doesn't show that its peak could be seen. A small v is a vacancy.", "lab_check": "This method missed its lab check, whose mark was a mean miss of 25%. On 36 shifts of a host's atom with one or two known bonds changed, r²SCAN's mean miss was 0.63 eV, or 56% of the measured shifts' mean size (59% in HSE06 and 52% in PBEsol). Of the 34 that were measured at 0.3 eV or more, it gave 33 the right sign and 1 almost no shift, but it gave the smaller shift of Si–H in silicon the wrong sign. All are lines of O, C, Si, Ge or As, so no metal's line was checked, and none was measured at a lone defect in a bulk crystal. They are of the same bond at a surface, at an interface or in a film, where its strain, screening and charge differ. Our shift was too large in 13 of the 14 where our defect was charged (mostly O–H), and too small in 15 of the 22 where it was neutral. On 6 shifts between two forms of a guest, mostly in heavily doped or implanted samples, r²SCAN's mean miss was 2.55 eV (89%), with every sign right. Most of that miss is from two shifts in SiO₂ between forms of opposite charge, which it made about 2.5 times too large.", "known_error": "In our tests in r²SCAN, a cell about twice as large moved 35 shifts at 16 charged defects by a mean 0.02 eV (1.5% of their mean size) and at most 0.08, and 12 shifts at 6 neutral ones by a mean 0.04 eV (6%) and at most 0.15, at a deep defect in silicon. A cutoff of 600 eV with harder PAW files for the light elements moved 20 shifts by a mean 0.01 eV (0.7%). Like atoms' core levels in the perfect cells differ by up to 0.04 eV, and mostly by under 0.01, so a shift of under 0.1 eV means little. Searching 61 defects again, with three times the random moves, found a lower state at 7 of their 183 stable charges (4%).", "lines": [{"line": "N 1s", "atom": "N1", "which": "the defect's own N", "neighbours_in_r²SCAN": "3 Cu at 1.82 Å and 1 Zn at 1.83 Å", "Bader_charge_in_r²SCAN_e": -1.22, "against": "the line of N_O(-1) in the same crystal", "shift_eV": {"r²SCAN": 0.92, "HSE06": 1.07, "PBEsol": 0.86}, "agreement_between_methods": "The three methods agree on the sign. They span 0.21 eV, or 22% of their mean size.", "parts_in_r²SCAN_eV": {"initial_state": 0.88, "screening": 0.04}, "alignment_and_images_included_in_r²SCAN_eV": 0.43, "reference_sites_in_r²SCAN": [{"neighbours": "4 Cu at 1.81 Å", "Bader_charge_e": -1.17}]}, {"line": "Zn 2p", "atom": "Zn2", "which": "the defect's own Zn", "neighbours_in_r²SCAN": "1 N at 1.83 Å and 1 O at 1.86 Å", "Bader_charge_in_r²SCAN_e": 0.92, "against": "the line of Zn_Cu(+1) in the same crystal", "note": "With the hole in the reference the lowest empty level lies only 0.05 eV in r²SCAN above the highest filled one, at this k-point, and the far atoms feel only part of the charge that they do of a hole in the perfect crystal (66% in r²SCAN). So some charge may have fallen towards that hole, or another final state may lie close by, and this shift is less sure.", "shift_eV": {"r²SCAN": -0.81, "HSE06": -1.08}, "no_value": {"PBEsol": "Its reference gave no value. With the core hole, the far atoms feel about half of the usual charge or less, by a rough test of ours. So unless a filled defect level is only polarised, the valence band may have given the defect much of an electron, leaving a hole spread over the cell, whose energy this cell can't give."}, "agreement_between_methods": "The two methods agree on the sign. They span 0.27 eV, or 29% of their mean size.", "parts_in_r²SCAN_eV": {"initial_state": -0.68, "screening": -0.13}, "alignment_and_images_included_in_r²SCAN_eV": -0.45, "reference_sites_in_r²SCAN": [{"neighbours": "2 O at 1.85 Å", "Bader_charge_e": 1.02}]}, {"line": "Cu 2p", "atom": "Cu5", "which": "the Cu whose bonds the defect changes most, or one of several such, which is on or near a site of its own, 1.8 Å from the nearest part of the defect", "neighbours_in_r²SCAN": "1 N at 1.82 Å and 1 O at 1.86 Å", "Bader_charge_in_r²SCAN_e": 0.5, "against": "the line of Cu in the perfect crystal", "shift_eV": {"r²SCAN": -0.05, "HSE06": -0.13, "PBEsol": -0.01}, "agreement_between_methods": "The three methods don't settle the sign, as at least one is within 0.1 eV of zero. They span 0.12 eV.", "parts_in_r²SCAN_eV": {"initial_state": 0.04, "screening": -0.09}, "alignment_and_images_included_in_r²SCAN_eV": -0.02, "reference_sites_in_r²SCAN": [{"neighbours": "2 O at 1.84 Å", "Bader_charge_e": 0.55}]}], "structure_in_r²SCAN": {"shape": "One N lies on a 4-fold site of O, with 3 Cu at 1.82 Å and 1 Zn at 1.83 Å. One Zn lies on a 2-fold site of Cu, with 1 N at 1.83 Å and 1 O at 1.86 Å. Those two atoms are 1.83 Å apart.", "largest_force_eV_per_Å": 0.02, "triplet_above_the_closed_shell_at_this_structure_and_k_point_eV": 0.99, "nearest_and_most_shifted_atoms": {"columns": "atom, x, y and z (Å from the defect's middle), Bader charge (e), and initial-state shift (eV; Cu 2p, N 1s, O 1s and Zn 2p) from its own site in the perfect crystal, or for one of the defect's own atoms from its reference", "rows": ["N1 0.529 0.529 -0.524 -1.22 +0.88", "Zn2 -0.529 -0.529 0.525 +0.92 -0.68", "Cu3 1.564 -0.545 -1.562 +0.50 +0.03", "Cu4 1.566 1.567 0.547 +0.50 +0.03", "Cu5 -0.541 1.563 -1.566 +0.50 +0.04", "O6 -1.597 -1.600 1.605 -1.14 +0.30", "Cu7 -2.702 1.576 0.575 +0.54 +0.10", "Cu8 -0.570 -2.701 -1.582 +0.54 +0.12", "Cu9 -2.703 -0.578 -1.583 +0.54 +0.11", "Cu10 -0.573 1.578 2.706 +0.54 +0.11", "Cu11 1.588 -2.703 0.578 +0.54 +0.11", "Cu12 1.585 -0.577 2.704 +0.54 +0.10", "Cu13 -2.683 -2.682 0.562 +0.55 +0.09", "Cu14 -0.565 -2.692 2.689 +0.55 +0.10", "Cu15 -2.690 -0.571 2.692 +0.55 +0.08", "Cu16 1.569 3.691 -1.565 +0.55 -0.14", "Cu17 3.691 1.568 -1.569 +0.55 -0.13", "Cu18 1.566 1.570 -3.692 +0.55 -0.16", "Cu19 3.695 -0.571 0.568 +0.55 -0.13", "Cu20 -0.569 -0.568 -3.691 +0.55 -0.13", "O21 -1.625 2.626 -2.633 -1.11 -0.13", "O22 2.631 2.636 1.626 -1.11 -0.13"]}, "references": {"N_O(-1)": "One N lies on a 4-fold site of O, with 4 Cu at 1.81 Å.", "Zn_Cu(+1)": "One Zn lies on a 2-fold site of Cu, with 2 O at 1.85 Å."}, "primitive_cell_Å": ["4.2470 0.0000 0.0000", "0.0000 4.2470 0.0000", "0.0000 0.0000 4.2470"], "supercell_matrix": [[-2, 1, 2], [2, -2, 1], [2, 1, 2]], "nearest_image_Å": 12.7}, "run_times": ["r²SCAN relaxation in VASP, with core levels and a triplet's single point, 3 runs (120 atoms): 1,066 to 1,262 s each on 16 vCPUs (AMD EPYC).", "r²SCAN relaxation of the perfect cell in VASP, with core levels (120 atoms): 454 s on 16 vCPUs (AMD EPYC).", "r²SCAN single point in VASP, and its Bader charges in critic2, 4 runs (120 atoms): 363 to 588 s each on 16 vCPUs (AMD EPYC, Intel Xeon).", "r²SCAN single points without a core hole and with each, in VASP, from a semilocal warm-up, 5 runs (120 atoms): 516 to 2,104 s each on 16 vCPUs (AMD EPYC).", "HSE06 single point without a core hole, in VASP, from a semilocal warm-up, 4 runs (120 atoms): 1,558 to 2,147 s each on 16 vCPUs (AMD EPYC, Intel Xeon).", "HSE06 single point with a core hole, in VASP, from a semilocal warm-up, 7 runs (120 atoms): 1,105 to 2,310 s each on 16 vCPUs (AMD EPYC, Intel Xeon).", "PBEsol single points without a core hole and with each, in VASP, from a semilocal warm-up, 5 runs (120 atoms): 308 to 715 s each on 16 vCPUs (AMD EPYC, Intel Xeon).", "PBEsol single point without a core hole, in VASP, from a semilocal warm-up (120 atoms): 175 s on 16 vCPUs (AMD EPYC)."]}